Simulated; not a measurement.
{"formula": "Ti5AgGa3", "space_group": "P6_3/mcm", "property": "orbital make-up of the electronic states", "method": {"name": "r²SCAN, with Löwdin's projections of the states", "program": "our DFT code", "known_error": "In our tests on 61 crystals, our DFT code and VASP agreed within 0.05 eV on a centre and 1 point on a share nine times in ten, but another choice of orbitals often changes a share by 10 to 60% of itself, and typically moves a centre by 0.1 eV, or by 0.3 for an early metal's d and 0.7 for a metal's p."}, "notes": ["Our DFT code projects the states on free atoms' orbitals, made orthogonal by Löwdin's method, and our own script averages over energy, so counts and shares are approximate.", "A shell's centre is the mean energy of the middle 80% of its filled states, over all its element's atoms, and its marks are the means around their 10% and 90% points. Its count includes its share of the bonds, so a formally empty shell has one too.", "Energies are from the Fermi level, and states are counted down to −12 eV, or −17 for Ti 3d, Ga 4s and Ga 4p. A shell may have gaps between its marks, so its centre is a mean and needn't be a level. Weight in a distant band can pull a mark far out, and the centre too.", "Densities of states are of both spins, and are converged to about 5%, except beside narrow peaks and in dips. Those at the Fermi level are averaged over about 0.1 eV, so beside a steep edge they take in its tail.", "The rest of the states lies in shells that aren't named, such as most elements' outer s, or in no orbital, as between the atoms. Most metals' empty p shells aren't projected on, so their neighbours' counts and shares take in part of that weight.", "The remaining notes are on the crystal's structure and ground state.", "r²SCAN can give a metal moments that are too large, or that the real one lacks, and can choose the wrong order."], "caution": "The crystal's structure or ground state is in some doubt; see the notes after the results.", "values": {"filled_shells": {"Ti 3d": {"electrons_per_atom": 2.9, "centre_eV": -1.32, "lower_mark_eV": -4.2, "upper_mark_eV": -0.2}, "Ag 4d": {"electrons_per_atom": 9.7, "centre_eV": -5.12, "lower_mark_eV": -6.3, "upper_mark_eV": -3.7}, "Ga 4s": {"electrons_per_atom": 1.2, "centre_eV": -6.72, "lower_mark_eV": -8.2, "upper_mark_eV": -3.6}, "Ga 4p": {"electrons_per_atom": 2.7, "centre_eV": -2.42, "lower_mark_eV": -5.3, "upper_mark_eV": -0.8}}, "states_at_the_fermi_level_per_eV_per_atom": 0.64, "mean_states_per_eV_per_atom_in_ranges_from_the_fermi_level": {"−1.5 to 0 eV": 0.9, "−0.3 to 0 eV": 0.78, "0 to 0.3 eV": 0.68, "0 to 1.5 eV": 0.85}, "shares_at_the_fermi_level_percent": {"Ti 3d": 87, "Ga 4p": 6, "Ag 4d": 1, "the rest": 5}, "states_at_the_fermi_level_per_eV_per_atom_of_its_element": {"Ti 3d": 1.0, "Ag 4d": 0.055, "Ga 4s": 0.008, "Ga 4p": 0.12}}, "structure": {"cell": {"a": 7.868, "c": 5.419}, "sites": [["Ti", "4d", "1/3", "2/3", 0], ["Ti", "6g", 0.3243, 0, 0.25], ["Ag", "2b", 0, 0, 0], ["Ga", "6g", 0.6526, 0, 0.25]], "relaxed_in": "r²SCAN", "starting_structure": "a calculated one from the Alexandria database"}, "ground_state": {"method": "r²SCAN", "program": "our DFT code", "energy_above_hull_meV_per_atom": 71, "magnetic_order": "ferromagnetic"}, "notes_on_the_results": {"notes": ["Within 1.5 eV of the Fermi level the density of states, per eV and atom and averaged over about 0.1 eV, is highest (1.32) at the upper end of that range. Within 1.5 eV of the Fermi level it is lowest (0.54) at +0.65 eV.", "The remaining notes are on the crystal's structure and ground state.", "In its magnetic order, a distortion shifts atoms by up to 0.02 Å, which is averaged out in the structure that is given."]}, "run_times": {"this_property": ["Our DFT code, r²SCAN single point with density of states, 2 runs (18 atoms, 175 k-points, 1,200-point k-mesh for the density of states, spin-polarised): 2.3 to 6.7 min each on 16 vCPUs (Intel Xeon)."]}}